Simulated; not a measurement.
{"formula": "Rb3AgMn2Br9", "space_group": "P-3m1", "property": "orbital make-up of the electronic states", "method": {"name": "r²SCAN+U+rVV10 (U = 1.7 eV on Mn), with Löwdin's projections of the states", "program": "our DFT code", "known_error": "In our tests on eleven compounds of Cr to Ni, VASP's U, which acts on other orbitals than our DFT code's, gave the d states 1 to 9 points more of the valence edge, in one made the lowest empty state another band's, and moved the d states' centre up by up to 0.4 eV and the anion's p down by up to 0.6 in the five where those were compared, while another choice of orbitals often changes a share by 10 to 60% of itself."}, "notes": ["Our DFT code projects the states on free atoms' orbitals, made orthogonal by Löwdin's method, and our own script averages over energy, so counts and shares are approximate.", "A shell's centre is the mean energy of the middle 80% of its filled states, over all its element's atoms, and its marks are the means around their 10% and 90% points. Its count includes its share of the bonds, so a formally empty shell has one too.", "Energies are from the Fermi level, and states are counted down to −12 eV, or −17 for Rb 4p and Br 4p. A shell may have gaps between its marks, so its centre is a mean and needn't be a level. Weight in a distant band can pull a mark far out, and the centre too.", "The U lowers the filled states of the shell that it acts on and raises the empty ones, so these figures depend on its size.", "Densities of states are of both spins, and are converged to about 5%, except beside narrow peaks and in dips. Those at the Fermi level are averaged over about 0.1 eV, so beside a steep edge they take in its tail.", "The empty d shell of Rb isn't projected on, though those of Ca, Sr and Ba are. So the other atoms' figures take in part of that weight, and can read up to about a fifth higher than they would beside one of those three.", "The rest of the states lies in shells that aren't named, such as most elements' outer s, or in no orbital, as between the atoms. Most metals' empty p shells aren't projected on, so their neighbours' counts and shares take in part of that weight.", "These states are calculated without spin–orbit coupling, which would split Br 4p and Rb 4p.", "The remaining notes are on the crystal's structure and ground state.", "r²SCAN+U+rVV10 can choose the wrong magnetic order, or give one to a crystal that really has none."], "caution": "The crystal's structure or ground state is in some doubt; see the notes after the results.", "values": {"filled_shells": {"Rb 4p": {"electrons_per_atom": 6.0, "centre_eV": -10.09, "lower_mark_eV": -10.1, "upper_mark_eV": -10.1}, "Ag 4d": {"electrons_per_atom": 9.7, "centre_eV": -3.24, "lower_mark_eV": -4.5, "upper_mark_eV": -1.4}, "Mn 3d": {"electrons_per_atom": 5.2, "centre_eV": -3.97, "lower_mark_eV": -4.9, "upper_mark_eV": -1.9}, "Br 4p": {"electrons_per_atom": 5.6, "centre_eV": -2.23, "lower_mark_eV": -4.3, "upper_mark_eV": -1.0}}, "states_at_the_fermi_level_per_eV_per_atom": 0.13, "mean_states_per_eV_per_atom_in_ranges_from_the_fermi_level": {"−1.5 to 0 eV": 0.8, "−0.3 to 0 eV": 0.12, "0 to 0.3 eV": 0.13, "0 to 1.5 eV": 0.044}, "shares_at_the_fermi_level_percent": {"Br 4p": 67, "Ag 4d": 17, "Mn 3d": 13, "the rest": 3}, "states_at_the_fermi_level_per_eV_per_atom_of_its_element": {"Ag 4d": 0.33, "Mn 3d": 0.12, "Br 4p": 0.14}}, "structure": {"cell": {"a": 7.515, "c": 9.222}, "sites": [["Rb", "1a", 0, 0, 0], ["Rb", "2d", "1/3", "2/3", 0.3386], ["Ag", "1b", 0, 0, 0.5], ["Mn", "2d", "1/3", "2/3", 0.8323], ["Br", "3e", 0.5, 0, 0], ["Br", "6i", 0.1698, 0.8302, 0.6726]], "relaxed_in": "r²SCAN+U+rVV10 (U = 1.7 eV on Mn)", "starting_structure": "a calculated one from the Alexandria database"}, "ground_state": {"method": "r²SCAN+U+rVV10", "program": "our DFT code", "energy_above_hull_meV_per_atom": 18, "magnetic_order": "ferromagnetic"}, "notes_on_the_results": {"notes": ["Within 1.5 eV of the Fermi level the density of states, per eV and atom and averaged over about 0.1 eV, is highest (1.97) at −1.40 eV. It stays above half of that from −2.38 to −0.83 eV, which reaches beyond those 1.5 eV. Within 1.5 eV of the Fermi level it is lowest (0.000) at +1.45 eV.", "The remaining notes are on the crystal's structure and ground state.", "The Mn ions lie on a symmetry axis and, by a rough count from the net moment, may have their d level partly filled, and no run started from a Jahn–Teller distortion that alternates from ion to ion. So r²SCAN+U+rVV10 could have missed a gap that needs such a distortion, or an order of the orbitals or charges.", "The electrons with a U may settle in several states, and this is the lowest that a search found in this cell.", "The ground state's Fermi level lies about 0.6 eV below a gap of about 1.8 eV, with 1 hole between them for every 15 atoms.", "The crystal comes out as a metal with its U, which suits insulators: a U favours moments, and an order of charges or orbitals that would open a gap can be missed."]}, "run_times": {"this_property": ["Our DFT code, r²SCAN+U+rVV10 single point with density of states (15 atoms, 144 k-points, 700-point k-mesh for the density of states, spin-polarised): 76 s on 16 vCPUs (Intel Xeon)."]}}